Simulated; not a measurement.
{"formula": "ZnCN2", "space_group": "I-42d", "property": "point defect", "of": {"defect": "interstitial N"}, "method": {"name": "r²SCAN supercell at one k-point, searched from several starting structures in PBEsol, relaxed in VASP, given its energies by single points in our DFT code, corrected for its size, and set against HSE06's band edges, with VASP's changes of energy in a larger supercell of 160 atoms", "program": "VASP 6.6.1 for the supercells' structures, with our DFT code for their energies, our DFT code for the band edges and the permittivity, and pydefect 0.10.1 for the correction", "known_error": "This sort of defect wasn't checked systematically, but donors' levels deeper than 0.1 eV were 0.4 eV from measured ones on average, and anion vacancies' 0.6 eV; formation energies were 0.5 eV off for Schottky and Frenkel pairs, nearly all in halides, and a like calculation of neutral oxygen vacancies was 0.8 eV off; those tests had no larger supercell. All those tests but the oxygen vacancies' had VASP's energies for the supercells, and not our DFT code's. The cells weren't relaxed again in our DFT code, which would usually change the energies only slightly. A capture's relaxation and emission peak are more sensitive to that."}, "notes": ["Charges from +1 to −3 were calculated, in a supercell of 64 atoms whose images lie 10.3 Å apart. There, at one mean-value k-point, away from Γ, VASP relaxed 31 defect structures with PBEsol, and then, with r²SCAN, the best at each charge that the defect held. A relaxation stops, often at its first step in the second functional, once it is predicted to gain under 4 meV more in the first or 8 meV in the second, and that gain is counted. One that runs out of steps may have up to 50 meV left. The size correction (after Kumagai and Oba) uses a static permittivity of 5.7 to 8.7 by axis.", "The remaining notes are on the crystal's structure and ground state.", "The gap in r²SCAN is typically 20 to 30% too narrow, by our tests."], "caution": "Some of these results are doubtful; see the notes after them.", "structure": {"cell": {"a": 8.786, "c": 5.411}, "sites": [["Zn", "8d", 0.0464, 0.25, 0.125], ["C", "8d", 0.5685, 0.25, 0.125], ["N", "16e", 0.0723, 0.6912, 0.4202]], "relaxed_in": "r²SCAN", "starting_structure": "a measured one from the Crystallography Open Database"}, "values": {"host_band_gap_eV": 4.9, "stable_charges": [1, -1, -3], "transition_levels": [{"charges": "+1/-1", "above_valence_band_eV": 2.55, "below_conduction_band_eV": 2.35}, {"charges": "-1/-3", "above_valence_band_eV": 3.46, "below_conduction_band_eV": 1.44}], "formation_energy_with_fermi_level_at_valence_band_top_eV": {"+1": 1.04, "0": 4.01, "-1": 6.14, "-2": 9.76, "-3": 13.05}, "formation_energy_with_fermi_level_in_mid_gap_eV": 3.49, "growth_for_these_energies": {"chemical_potentials_from_elements_at_0_K_eV": {"N": -0.3}, "in_equilibrium_with": ["elemental C", "elemental Zn"]}, "capture_of_a_carrier": {"charge_before": 0, "captures": "electron", "zero_phonon_line_eV": 2.77, "relaxation_energy_eV": 1.18, "mean_phonon_energy_meV": 99, "huang_rhys_factor": 12.0, "classical_barrier_to_nonradiative_capture_eV": 0.53, "emission_peak_if_radiative_eV": 1.59, "emission_width_at_300_K_eV": 0.82}}, "ground_state": {"method": "r²SCAN", "program": "our DFT code", "energy_above_hull_meV_per_atom": 0, "magnetic_order": "none"}, "notes_on_the_results": {"notes": ["Aligned by the mean electrostatic potential, HSE06's valence-band top lies 0.58 eV below r²SCAN's, and its conduction-band bottom 0.44 eV above r²SCAN's, whose gap is 3.89 eV with the supercell's settings. Unless it is said below, a deep level stays put while those edges move, so its depth changes by that edge's shift.", "The formation energies and levels are from single points in our DFT code with r²SCAN, at the same k-point, on the structures that VASP relaxed: the perfect cell's and the defect's at charges of +1, 0, −1, −2 and −3. The elements' energies are our DFT code's too, as the chemical potentials are. The structures, the spins, the orbitals that decide which states count, the changes in the larger supercell and the relaxation that follows a capture are VASP's. So are r²SCAN's own gap and band edges above, and the energy by which the perfect crystal traps a carrier, which therefore compares only roughly with the energies here.", "With r²SCAN, VASP also relaxed the states that are stable or nearly so in a larger supercell, of 160 atoms whose images lie 13.6 Å apart, and corrected them likewise. That changed their energies by −0.03 eV at +1, −0.01 eV at 0, +0.01 eV at −1, +0.23 eV at −2 and +0.49 eV at −3. The results include those changes, while the structures, the relaxation that follows a capture and any other state's energy are the first cell's. Counting from the valence-band top, the first cell alone gave (+1/−1) at 2.53 eV; (−1/−3) at 3.22 eV. A still larger cell might move (−1/−3) by up to as much again, either way.", "The level (+1/−1) takes more than one electron at once (negative U), and there the charge 0 lies 0.42 eV higher. The level (−1/−3) takes more than one electron at once (negative U), and there the charge −2 lies 0.17 eV higher.", "At a charge of −3, it has 2 C at 1.39 Å and 1 Zn at 2.03 Å, and one Zn atom has moved 1.1 Å towards it. At a charge of −1, it has 1 C at 1.30 Å. At a charge of +1, it has 1 N at 1.11 Å, and one C atom has moved 1.4 Å away from it.", "By these energies the crystal can't form from N₂ at 1000 K and 1 bar (−1.03 eV for N), so the growth that needs the least of that gas is taken, whether or not it is the best. From its element at 0 K, whatever else that would form, it costs 0.30 eV less.", "At a charge of 0 the defect can capture an electron from the conduction-band bottom, which frees 2.77 eV. The atoms then move, and give 1.18 eV to phonons, so the emission peaks at 1.59 eV. Of that relaxation, 0.31 eV is the correction for the cell's size, mostly for the ions' polarisation beyond it. The motion and its forces are only those within the cell. By the forces that set off that motion, the phonons' mean energy is 99 meV, and so the Huang–Rhys factor is 12. That makes the band 0.80 eV wide at half its height in the cold, and 0.82 eV at 300 K. The two states' parabolas cross 0.53 eV up, which is the classical barrier to capture without light. Any error in HSE06's gap passes into these energies. This capture is at the level (0/−1), 2.13 eV above the valence-band top and 2.77 eV below the conduction-band bottom. That isn't among the levels above, since the state at a charge of 0 misses being stable by 0.42 eV where it comes nearest. In that state, with one unpaired electron and 81% of the atoms' spin on two N, it has 1 C at 1.36 Å and 1 N at 1.47 Å. Stiff modes rule the phonons' mean energy, so the Huang–Rhys factor is a lower bound. The electron is taken from its band's edge, though by this method it first traps itself in this crystal, by 0.37 eV, which would lower the zero-phonon line by as much. In our tests in GaN, this method's emission peaks were 0.15 to 0.9 eV too low.", "With the Fermi level less than 0.55 eV below the conduction-band bottom its energy is below zero, so it would form until it had pushed the Fermi level back.", "The size correction reaches 1.6 eV in the first supercell, so the energy at a charge of −3 is less sure. Each charge's spin was chosen in PBEsol, at a k-point that splits degenerate levels, so a higher one may be the true one. Only its likeliest places were calculated, so a lower one may have been missed. Only the nearest neighbours are listed, so longer bonds may be left out. HSE06 often makes so wide a gap too narrow, by a few tenths of an eV or, in the widest, by over 2 eV, so levels may lie further from one edge or both than is given, and one just inside the true gap may be missed. The edges' error also passes into the formation energies of charged states, and of those with a shallow or localised carrier.", "The remaining notes are on the crystal's structure and ground state.", "Learned potentials relaxed some other structures of this formula and put them higher, and DFT didn't calculate them, so one may still be lower."]}, "run_times": {"this_property": ["Our DFT code, r²SCAN single point, 7 runs: from 4 s (16 atoms, 45 k-points) to 69 s (64 atoms, 1 k-point) on 4 vCPUs, summing to 3.5 min.", "Our DFT code, HSE06 single point with band energies (16 atoms, 45 k-points, bands at 4 k-points): 52 s on 16 vCPUs (AMD EPYC).", "Our DFT code, r²SCAN single point with band energies (16 atoms, 6×6×6 k-mesh, bands at 4 k-points): 13 s on 4 vCPUs (AMD EPYC).", "Our DFT code, r²SCAN DFPT Γ-point phonons, permittivity and Born charges with their ground state (16 atoms, 45 k-points, further k-points of its own for the field's response): 22 s on 16 vCPUs (AMD EPYC).", "pydefect, finite-size charge corrections, 43 runs: 2 to 4 s each on 4 vCPUs, summing to 1.8 min.", "Its runs, timed or not, include those on the perfect crystal, and any on an element, but not those behind its hull of competing phases."]}}